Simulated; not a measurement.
{"formula": "MnRuPdAl", "space_group": "F-43m", "property": "Bader charges", "method": {"name": "r²SCAN, with Bader's analysis of the density", "program": "our DFT code", "known_error": "In our tests on over 100 crystals, our DFT code's and VASP's mean charges of an element differed by 0.01 e in the median, and by about 0.3 e at most, in perchlorates, where our DFT code's match a calculation with all the electrons."}, "notes": ["A Bader charge is not an oxidation state: in a salt it's usually smaller, and in an alloy it also counts how the atoms share the space.", "Our own script averages the atoms' charges, and gives any maximum of the density on a bond between two like atoms of a non-metal or metalloid to those atoms.", "Electrons between the atoms, as in an electride, count as an atom's unless the density has a maximum there.", "The remaining notes are on the crystal's structure and ground state.", "r²SCAN can give a metal moments that are too large, or that the real one lacks, and can choose the wrong order."], "caution": "The crystal's structure or ground state is in some doubt; see the notes after the results.", "values": {"mean_charges_e": {"Mn": 0.81, "Ru": -1.4, "Pd": -1.25, "Al": 1.84}, "mean_basin_volumes_Å3": {"Mn": 10.2, "Ru": 20.2, "Pd": 18.8, "Al": 6.2}}, "structure": {"cell": {"a": 6.052}, "sites": [["Mn", "4a", 0, 0, 0], ["Ru", "4c", 0.25, 0.25, 0.25], ["Pd", "4d", 0.75, 0.75, 0.75], ["Al", "4b", 0.5, 0.5, 0.5]], "relaxed_in": "r²SCAN", "starting_structure": "a calculated one from the Alexandria database"}, "ground_state": {"method": "r²SCAN", "program": "our DFT code", "energy_above_hull_meV_per_atom": 76, "magnetic_order": "antiferromagnetic"}, "notes_on_the_results": {"notes": ["The remaining notes are on the crystal's structure and ground state.", "In its magnetic order, a distortion shifts atoms by up to 0.01 Å, which is averaged out in the structure that is given."]}, "run_times": {"this_property": ["Our DFT code, r²SCAN single point with Bader charges (8 atoms, 864 k-points, spin-polarised): 57 s on 4 vCPUs (AMD EPYC)."]}}